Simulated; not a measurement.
{"formula": "Sr3Ga9Al2", "space_group": "Immm", "property": "Bader charges", "method": {"name": "r²SCAN, with Bader's analysis of the density", "program": "our DFT code", "known_error": "In our tests on over 100 crystals, our DFT code's and VASP's mean charges of an element differed by 0.01 e in the median, and by about 0.3 e at most, in perchlorates, where our DFT code's match a calculation with all the electrons."}, "notes": ["Sites are numbered by element in the order of the structure's list, and are given only where an element's atoms differ by 0.05 e or more.", "A Bader charge is not an oxidation state: in a salt it's usually smaller, and in an alloy it also counts how the atoms share the space.", "Our own script averages the atoms' charges, and gives any maximum of the density on a bond between two like atoms of a non-metal or metalloid to those atoms.", "Electrons between the atoms, as in an electride, count as an atom's unless the density has a maximum there."], "values": {"mean_charges_e": {"Sr": 1.3, "Ga": -0.53, "Al": 0.46}, "charges_of_unlike_sites_e": {"Ga1": -0.39, "Ga2": -0.46, "Ga3": -0.64}, "mean_basin_volumes_Å3": {"Sr": 18.6, "Ga": 22.6, "Al": 17.6}}, "structure": {"cell": {"a": 4.368, "b": 10.231, "c": 13.174}, "sites": [["Sr", "2a", 0, 0, 0], ["Sr", "4i", 0, 0, 0.3143], ["Ga", "2d", 0.5, 0, 0.5], ["Ga", "8l", 0, 0.2725, 0.1452], ["Ga", "8l", 0, 0.3707, 0.3373], ["Al", "4h", 0, 0.217, 0.5]], "relaxed_in": "r²SCAN", "starting_structure": "a calculated one from the Alexandria database"}, "ground_state": {"method": "r²SCAN", "program": "our DFT code", "energy_above_hull_meV_per_atom": 100, "magnetic_order": "none"}, "run_times": {"this_property": ["Our DFT code, r²SCAN single point with Bader charges (14 atoms, 288 k-points): 16 s on 16 vCPUs (Intel Xeon)."]}}